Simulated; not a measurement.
{"formula": "Mg2CoIr5B2", "space_group": "P4/mbm", "property": "Mössbauer parameters", "of": {"nucleus": "193Ir"}, "method": {"name": "r²SCAN", "program": "dft", "known_error": "These runs use the DFT code's usual PAW data, as the ground state did."}, "notes": ["The hyperfine field rests on the calculated magnetic order, leaves out its orbital and dipolar parts, which can be as large, and isn't given as a value. It has hardly been tested at this nucleus, and may be several times off.", "Spin–orbit coupling is left out, which can move the gradients at and beside Ir. In our tests it moved some heavy elements' by next to nothing, and Bi's in Bi₂Se₃ by over half.", "The gradients are those of the magnetic state, whose order, uneven filling of the orbitals or slight distortion can give a site a gradient or an asymmetry that the structure's symmetry forbids.", "The remaining notes are on the crystal's structure and ground state.", "r²SCAN can give a metal moments that are too large, or that the real one lacks, and can choose the wrong order."], "values": {"sites": {"Ir1": {"isomer_shift_mm_per_s": -0.17, "quadrupole_splitting_mm_per_s": -1.52, "Vzz_1e21_V_per_m2": -9.34, "asymmetry": 0.58, "Vzz_axis": "at right angles to c", "contact_hyperfine_field_T": null}, "Ir2": {"isomer_shift_mm_per_s": -0.25, "quadrupole_splitting_mm_per_s": 1.21, "Vzz_1e21_V_per_m2": 7.8, "asymmetry": 0.24, "Vzz_axis": "at right angles to c", "contact_hyperfine_field_T": null}}, "mean_isomer_shift_mm_per_s": -0.24}, "structure": {"cell": {"a": 9.376, "c": 2.908}, "sites": [["Mg", "4g", 0.1764, 0.6764, 0], ["Co", "2a", 0, 0, 0], ["Ir", "2c", 0, 0.5, 0.5], ["Ir", "8j", 0.0713, 0.2144, 0.5], ["B", "4g", 0.3735, 0.8735, 0]], "relaxed_in": "r²SCAN", "starting_structure": "a calculated one from the Materials Project"}, "ground_state": {"method": "r²SCAN", "program": "dft", "energy_above_hull_meV_per_atom": 0, "magnetic_order": "antiferromagnetic"}, "notes_on_the_results": {"notes": ["The parameters are for atoms at rest. Velocities are for the γ ray of 73 keV. The splitting has the sign of eQVzz, for the ground level's tabulated quadrupole moment Q of +751 mb (Stone, IAEA, INDC(NDS)-0833, 2021). A site's number counts its element's sites in the structure's order.", "At Ir1 the calculation gives a contact hyperfine field of zero.", "At Ir2 the calculation gives a contact hyperfine field of zero.", "By Löwdin's projections in the DFT code, Ir1's d orbitals hold 8.06 electrons, and dxy + dx²−y² − (dxz + dyz)/2 − dz² is +0.33, with z along the axis of Vzz; Ir2's d orbitals hold 8.14 electrons, and dxy + dx²−y² − (dxz + dyz)/2 − dz² is −0.32, with z along the axis of Vzz. These counts move charge from anions to cations, so they compare only between sites with like neighbours, and to about 0.03 electron. A positive imbalance makes Vzz more positive, but uneven p orbitals, which aren't counted, often outweigh it.", "The isomer shift is against Ir metal, from the density at the nucleus by a straight line that is fitted to the measured shifts of 7 sites. So few sites make the known error itself unsure, and five of them are complex ions, which we calculated in salts of our own choice."]}, "run_times": {"this_property": ["r²SCAN single point with electric field gradients (40 atoms, 192 k-points, spin-polarised): 4.0 min on 16 vCPUs (Intel Xeon).", "r²SCAN single point with electric field gradients on a coarser k-mesh as a check (40 atoms, 175 k-points, spin-polarised): 2.6 min on 16 vCPUs (Intel Xeon).", "r²SCAN single point (40 atoms, 180 k-points, spin-polarised): 2.3 min on 16 vCPUs (AMD EPYC).", "Together these used 2.3 vCPU-hours."]}}